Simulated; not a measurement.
{"formula": "Ti2Pd8Au", "space_group": "C2/m", "property": "optical response and colour of a metal", "method": {"name": "r²SCAN", "program": "dft", "known_error": "In our tests on 21 metals, its reflectance near 633 nm missed the measured one by 4 percentage points in the median, but by 19 to 28 in copper, TiN and AuAl₂, and in an earlier test by 38 in VN."}, "notes": ["The spectrum is that of independent particles, without local fields or spin–orbit coupling. The free electrons' damping isn't calculated, but taken as 0.1 eV. The transitions between bands are smeared by 0.1 eV, and their lifetimes, which would smooth peaks and dips, are left out.", "A reflectance is a flat surface's at normal incidence, and the colour is that of its mirror reflection in daylight. They and ε are means over polarisations. The film is free-standing and has that mean ε, and the sunlight is AM1.5G. The sphere is far smaller than the wavelength, and a value for a range is a mean over photon energy.", "The lowest plasmon is taken as the first energy at which ε₁ rises through zero with an ε₂ under 2, or under 5 if that zero is sharp. The strongest peak of energy loss can lie far higher. Over 8 eV ε₁ often grazes zero, so the plasmon can be many eV wide, and another zero could have counted. Its energy hasn't been tested against measurement."], "values": {"unscreened_plasma_energy_of_free_electrons_eV": 3.51, "least_unscreened_plasma_energy_over_polarisations_eV": 3.37, "polarisation_of_plasmon_and_onset": "none, as they are those of the mean ε", "lowest_plasmon_eV": 8.72, "interband_onset_eV": null, "reflectance_percent": {"450 nm": 64, "550 nm": 62, "633 nm": 61, "650 nm": 61}, "permittivity_at_633_nm": {"ε1": -0.92, "ε2": 31}, "interband_ε2": {"0.5 eV": 85, "0.75 eV": 48, "1 eV": 42, "1.25 eV": 38, "1.5 eV": 36, "2 eV": 30, "3 eV": 17, "5 eV": 6.4}, "plasmonic_quality_−ε1/ε2_at_633_nm": 0.03, "colour_CIELAB": {"L*": 83, "a*": 0, "b*": -1, "C*": 1}, "sunlight_absorbed_by_an_opaque_piece_percent": 36, "daylight_through_a_10_nm_film_percent": 14, "width_of_hyperbolic_range_eV": 0.0, "absorption_of_a_small_sphere_in_water_um2_per_um3": {"400 to 700 nm": 11, "700 to 1350 nm": 3.7}, "mean_interband_ε2_from_800_to_2500_nm": 46}, "structure": {"cell": {"a": 14.043, "b": 3.938, "c": 6.353, "beta": 107.27}, "sites": [["Ti", "4i", 0.2811, 0, 0.3359], ["Pd", "4i", 0.1004, 0, 0.4602], ["Pd", "4i", 0.1804, 0, 0.9121], ["Pd", "4i", 0.3501, 0, 0.7879], ["Pd", "4i", 0.4544, 0, 0.2755], ["Au", "2a", 0, 0, 0]], "relaxed_in": "r²SCAN", "starting_structure": "a calculated one from the Alexandria database"}, "ground_state": {"method": "r²SCAN", "program": "dft", "energy_above_hull_meV_per_atom": 64, "magnetic_order": "none"}, "notes_on_the_results": {"notes": ["The free electrons' plasma energy is 3.51 eV (3.6 at 38° from c, 3.6 along b and 3.4 at 21° from a). The mean ε₁ first rises through zero at 1.02 eV, but with an ε₂ of 43 that is too damped to count as a plasmon. The lowest zero that is sharp, or has little loss, is the plasmon at 8.72 eV.", "The mean ε₂ of the transitions between bands is already over 1 at 0.3 eV, the lowest energy that is looked at, so no onset is given. A clear window, in which it stays under 1 just above the plasmon, is looked for only where the plasmon lies under 5 eV.", "At 633 nm, by axis, ε is −5.9 + 32i along b, −2.5 + 30i at 30° from c and 5.6 + 31i at 47° from a. Depending on the polarisation, the reflectance runs from 58 to 64%, a contrast of 6 points.", "The absorption of a small sphere of it in water has no strong, clear peak between 0.5 and 5 eV, but rises to 82 μm² per μm³ by 5 eV. The sphere's plasmon needs ε₁ near −3.5 and a small ε₂.", "From 0.81 eV to 2.22 eV, ε₁ is negative for one polarisation and positive for another. But to count as hyperbolic it has to be larger in size than ε₂ in both, and no such range is 0.05 eV wide. Within that stretch it comes nearest at 1.09 eV, where ε is −9.0 + 40i along c and 8.5 + 38i perpendicular to the bc plane."]}, "run_times": {"this_property": ["r²SCAN single point with independent-particle optics (11 atoms, 392 k-points, 196-point k-mesh for the optics, 197 bands, k·p interpolation between the k-points): 46 s on 16 vCPUs (AMD EPYC)."]}}